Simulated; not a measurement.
{"formula": "SrHfSi3O9", "space_group": "P-6c2", "property": "piezoelectric response", "method": {"name": "r²SCAN, from the Berry phases and stresses of strained cells, the Born charges and the vibrations at Γ, at 0 K", "program": "dft", "known_error": "In our tests of r²SCAN on three crystals like wurtzite, d₃₃ was 2 to 20% from the measured one, and a soft crystal's coefficients, or those whose electrons' and atoms' parts largely cancel, can be much further off."}, "notes": ["The coefficients are the independent ones of one domain, in Voigt's notation, with x along a and y in the plane of a and b. e is for a held strain, and d for a free crystal. Both change sign in the inverted crystal.", "The values leave out spin–orbit coupling.", "The remaining notes are on the crystal's structure and ground state.", "The gap in r²SCAN is typically 20 to 30% too narrow, by our tests."], "caution": "Some of these results are doubtful; see the notes after them.", "structure": {"cell": {"a": 6.622, "c": 10.036}, "sites": [["Sr", "2a", 0, 0, 0], ["Hf", "2c", "1/3", "2/3", 0], ["Si", "6k", 0.4333, 0.052, 0.25], ["O", "6k", 0.419, 0.2912, 0.25], ["O", "12l", 0.0877, 0.394, 0.1157]], "relaxed_in": "r²SCAN", "starting_structure": "a guess, made by putting other elements into another crystal's structure, and relaxing or resizing it with learned potentials"}, "values": {"largest_longitudinal_e_C_per_m2": 0.09, "largest_longitudinal_d_pC_per_N": 0.8, "largest_shear_d_pC_per_N": 1.6, "size_of_hydrostatic_d_pC_per_N": 0.0, "largest_longitudinal_g_mV_m_per_N": 10.7, "largest_thickness_coupling_k2_percent": 0.1, "largest_shear_thickness_coupling_k2_percent": 0.2, "largest_clamped_film_e31f_C_per_m2": 0.12, "largest_harvesting_figure_GPa": 0.19, "e_C_per_m2": {"e22": 0.09}, "d_pC_per_N": {"d22": 0.8}, "elastic_constants_GPa": {"C11": 175, "C12": 66.3, "C13": 85.1, "C33": 214, "C44": 54.1}}, "ground_state": {"method": "r²SCAN", "program": "dft", "energy_above_hull_meV_per_atom": 2, "magnetic_order": "none"}, "notes_on_the_results": {"notes": ["The longitudinal e is largest in size along the lattice's [1 −1 0], at +0.09 C/m². Of that, +0.06 comes from the electrons with the atoms held, and +0.03 from the atoms' shifts.", "A plate's most nearly longitudinal thickness vibration has a coupling k² of up to 0.1%, with the plate's normal along the lattice's [1 −1 0]. Along it, the static permittivity with the cell held is 8.3, and the stiffness against stretching is 175 GPa. A shear thickness vibration's k² is up to 0.2%, with the normal along a. Its motion is along (x, y, z) = (0.00, 1.00, 0.00), with an e of 0.09 C/m² in size and a stiffness at zero field of 54.6 GPa. The static permittivity along that normal is 8.3.", "In a film that its substrate holds in the plane, the transverse coefficient e₃₁,f, which is the charge on its faces for a stretch in the plane, is up to 0.12 C/m² in size, with the film's normal along the lattice's [1 −1 0]. With that normal, e₃₁,f is −0.12 C/m² for a stretch along (x, y, z) = (0.50, 0.87, 0.00), against −0.04 for one across that. Of the −0.12, −0.08 comes from the electrons with the atoms held, and −0.04 from the atoms' shifts. The harvesting figure e₃₁,f²/ε is up to 0.19 GPa, with the normal along the lattice's [1 −1 0], where the film's relative permittivity is 8.3.", "In size, the largest longitudinal d is 0.8 pC/N, along the lattice's [1 −1 0]. The largest voltage coefficient g of a plate with electrodes on its faces, which is d over the free crystal's permittivity, both along its normal, is 10.7 mV m/N, along the lattice's [1 −1 0]. The largest shear coefficient of any cut is 1.6 pC/N in size, with the field along a, and the shear in a plane that contains the field. The crystal isn't polar, so an equal pressure on all sides gives no polarisation.", "No total e here reaches 0.1 C/m², and two programs' values can differ by 0.02 C/m², so e and the figures that follow from it are rough."]}, "run_times": {"this_property": ["r²SCAN DFPT Γ-point phonons, permittivity and Born charges with their ground state (28 atoms, 48 k-points, further k-points of its own for the field's response): 80 s on 16 vCPUs (AMD EPYC).", "r²SCAN single point with Berry-phase polarisation, 5 runs (28 atoms, 48 k-points): 23 to 49 s each on 4 vCPUs (AMD EPYC), summing to 2.7 min.", "Together these used 32 vCPU-minutes."]}}